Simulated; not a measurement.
{"formula": "Ta2O5", "space_group": "C2/c", "property": "a dopant's or impurity's charge states, levels and formation energy", "of": {"defect": "Mn on Ta's site"}, "series": ["Guests on Ta's site in Ta2O5 (C2/c)", "Mn on Ta's site in different crystals"], "results": {"r²SCAN": {"method": {"name": "r²SCAN supercell at one k-point, searched from several starting structures in PBEsol, corrected for its size, and set against HSE06's band edges, with the energies of the states that are stable or nearly so from a larger supercell of 168 atoms", "program": "VASP 6.6.1 for the supercells and the alignment of the band edges, and our DFT code for the host's permittivities, gap in HSE06 and competing phases, with our own scripts for the search, the relaxations and the size correction", "known_error": "As it's run here, against 45 measured levels of 3d metals on a site (19 in Si or Ge), this method was 0.21 eV off on average, or 17% of the gap (101% at worst), and mostly too high, where guessing mid-gap is 24% off. Any that it didn't find in the gap (8) count as at its edge. That missed our pass mark, since it often mistook the change from one guest to another. As it's run here, 30 levels of 3d metals were 0.19 eV from measured ones on average, or 22% of their mean depth, and mostly too high. Any that it didn't find in the gap (1) count as at its edge. The tests of the method as it's run here weren't blind: the calculation, and our rules for which values count, were refined after results on those cases had been seen, though nothing was fitted to them. With earlier builds and no larger supercell, a blind test passed our mark on 28 levels of Ti to Cu, nearly all in tetrahedral semiconductors, whose depths were 0.18 eV from measured ones on average (21% of the mean depth), though both in gaps of over 3.5 eV were 0.8 eV too high. Formation energies were checked only for 8 interstitial 3d metals in Si, and were 0.43 eV (16%) from measured ones on average, and mostly too low.", "formation_energies": "They are VASP's, all lowered by 0.01 eV, which is our DFT code's difference from it on single points at a charge of −1, each with its own elements. That is because VASP's PAW files here are lighter."}, "values": {"host_band_gap_in_HSE06_eV": 4.74, "stable_charges": [2, 1, 0, -1, -2, -3], "transition_levels": [{"charges": "+2/+1", "above_valence_band_eV": 0.63, "below_conduction_band_eV": 4.11}, {"charges": "+1/0", "above_valence_band_eV": 0.82, "below_conduction_band_eV": 3.92}, {"charges": "0/-1", "above_valence_band_eV": 1.22, "below_conduction_band_eV": 3.52}, {"charges": "-1/-2", "above_valence_band_eV": 2.89, "below_conduction_band_eV": 1.85}, {"charges": "-2/-3", "above_valence_band_eV": 3.42, "below_conduction_band_eV": 1.32}], "formation_energy_with_fermi_level_at_valence_band_top_eV": {"+2": 0.9, "+1": 1.52, "0": 2.35, "-1": 3.57, "-2": 6.46, "-3": 9.88}, "formation_energy_with_fermi_level_in_mid_gap_eV": 1.2, "growth_for_these_energies": {"favours_the_defect": "most", "chemical_potentials_from_elements_at_0_K_eV": {"Mn": -4.0, "Ta": -8.07}, "in_equilibrium_with": ["O₂ gas at 1000 K and 1 bar", "solid MnO₂ from the Materials Project"]}, "unpaired_electrons": {"+2": null, "+1": 3, "0": 2, "-1": 3, "-2": 4, "-3": 5}, "capture_of_a_carrier": {"charge_before": -2, "captures": "hole", "zero_phonon_line_eV": 2.89, "relaxation_energy_eV": 0.94, "mean_phonon_energy_meV": 82, "huang_rhys_factor": 11.4, "classical_barrier_to_nonradiative_capture_eV": 1.01, "emission_peak_if_radiative_eV": 1.95, "emission_width_at_300_K_eV": 0.68}}, "bader_charges": {"method": "Bader's partition of r²SCAN's density in our DFT code, on VASP's structures and spins, in units of e. They are usually much smaller than formal charges.", "by_the_cell's_charge": {"+2": {"guest": 2.12, "atom_that_it_replaces": 3.05, "nearest_neighbours": [{"element": "O", "count": 5, "mean_charge": -0.97, "in_the_perfect_crystal": -1.22}]}, "+1": {"guest": 2.07, "atom_that_it_replaces": 3.05, "nearest_neighbours": [{"element": "O", "count": 6, "mean_charge": -1.0, "in_the_perfect_crystal": -1.23}]}, "0": {"guest": 2.07, "atom_that_it_replaces": 3.05, "nearest_neighbours": [{"element": "O", "count": 6, "mean_charge": -1.08, "in_the_perfect_crystal": -1.23}]}, "−1": {"guest": 2.05, "atom_that_it_replaces": 3.05, "nearest_neighbours": [{"element": "O", "count": 6, "mean_charge": -1.15, "in_the_perfect_crystal": -1.23}]}, "−2": {"guest": 1.9, "atom_that_it_replaces": 3.05, "nearest_neighbours": [{"element": "O", "count": 6, "mean_charge": -1.19, "in_the_perfect_crystal": -1.23}]}, "−3": {"guest": 1.62, "atom_that_it_replaces": 3.05, "nearest_neighbours": [{"element": "O", "count": 6, "mean_charge": -1.2, "in_the_perfect_crystal": -1.23}]}}}, "second_code": {"method": "Our DFT code repeated the stable states in r²SCAN as single points on VASP's structures and spins, with its own PAW files and its own energies of the elements. It then searched each for a lower electronic state, with the spin free and the atoms held. The structures, the band edges, any change in a larger supercell and any hydrogen-like estimate are taken from the first calculation, so those aren't checked.", "levels_above_valence_band": {"(+2/+1)": {"VASP_eV": 0.63, "dft_eV": 0.66, "difference_as_percent_of_the_gap": 0.7}, "(+1/0)": {"VASP_eV": 0.82, "dft_eV": 0.84, "difference_as_percent_of_the_gap": 0.4}, "(0/−1)": {"VASP_eV": 1.22, "dft_eV": 1.23, "difference_as_percent_of_the_gap": 0.3}, "(−1/−2)": {"VASP_eV": 2.89, "dft_eV": 2.92, "difference_as_percent_of_the_gap": 0.6}, "(−2/−3)": {"VASP_eV": 3.42, "dft_eV": 3.46, "difference_as_percent_of_the_gap": 1.0}}, "formation_energy_from_the_elements_in_mid_gap": {"VASP_eV": 5.28, "dft_eV": 5.26, "difference_as_percent": -0.3}, "search_by_charge": {"+2": "It found no state more than 0.05 eV lower.", "+1": "It found no state more than 0.05 eV lower.", "0": "It found no state more than 0.05 eV lower.", "−1": "It found no state more than 0.05 eV lower.", "−2": "It found no state more than 0.05 eV lower.", "−3": "It found no state more than 0.05 eV lower."}}}, "HSE06": {"method": {"name": "HSE06 supercell at one k-point, with the atoms relaxed from where r²SCAN left them after a search in PBEsol, and corrected for its size, with r²SCAN's changes of energy in a larger supercell of 168 atoms", "program": "Our DFT code, after the semilocal runs in VASP 6.6.1, with our own scripts for the search, the relaxations and the size correction", "known_error": "As it's run here, against 45 measured levels of 3d metals on a site (19 in Si or Ge), this method was 0.18 eV off on average, or 16% of the gap (101% at worst), where guessing mid-gap is 24% off. Any that it didn't find in the gap (7) count as at its edge. That missed our pass mark, since it often mistook the change from one guest to another. As it's run here, 30 levels of 3d metals were 0.18 eV from measured ones on average, or 21% of their mean depth. Any that it didn't find in the gap (5) count as at its edge. The tests of the method as it's run here weren't blind: the calculation, and our rules for which values count, were refined after results on those cases had been seen, though nothing was fitted to them."}, "values": {"host_band_gap_eV": 4.75, "stable_charges": [2, 1, 0, -1, -2, -3], "transition_levels": [{"charges": "+2/+1", "above_valence_band_eV": 0.52, "below_conduction_band_eV": 4.23}, {"charges": "+1/0", "above_valence_band_eV": 0.85, "below_conduction_band_eV": 3.9}, {"charges": "0/-1", "above_valence_band_eV": 1.18, "below_conduction_band_eV": 3.57}, {"charges": "-1/-2", "above_valence_band_eV": 2.38, "below_conduction_band_eV": 2.37}, {"charges": "-2/-3", "above_valence_band_eV": 3.18, "below_conduction_band_eV": 1.57}], "capture_of_a_carrier": {"charge_before": -2, "captures": "hole", "zero_phonon_line_eV": 2.38, "relaxation_energy_eV": 1.1, "mean_phonon_energy_meV": 82, "huang_rhys_factor": 13.4, "classical_barrier_to_nonradiative_capture_eV": 0.37, "emission_peak_if_radiative_eV": 1.27, "emission_width_at_300_K_eV": 0.74}}, "second_code": {"method": "For a random sample, VASP repeated this study in HSE06 with its own PAW files, from the same structures of r²SCAN's, which it relaxed. It shares the host's gap, the step from the supercell's k-point to the valence-band top, the permittivity and r²SCAN's changes in a larger supercell. It tried only the spins that r²SCAN had, and made no search for a lower state.", "levels_above_valence_band": {"(+2/+1)": {"dft_eV": 0.52, "VASP_eV": 0.49, "difference_as_percent_of_the_gap": -0.7}, "(+1/0)": {"dft_eV": 0.85, "VASP_eV": 0.77, "difference_as_percent_of_the_gap": -1.5}, "(0/−1)": {"dft_eV": 1.18, "VASP_eV": 1.17, "difference_as_percent_of_the_gap": -0.3}, "(−1/−2)": {"dft_eV": 2.38, "VASP_eV": 2.31, "difference_as_percent_of_the_gap": -1.3}, "(−2/−3)": {"dft_eV": 3.18, "VASP_eV": 3.06, "difference_as_percent_of_the_gap": -2.4}}, "differences": "At a charge of +2 the state has opposed moments in our DFT code, but 2 unpaired electrons in VASP. At a charge of +1 the state has 1 unpaired electron in our DFT code, but 3 unpaired electrons in VASP.", "formation_energy_from_the_elements_in_mid_gap": {"dft_eV": 5.62, "VASP_eV": 5.58, "difference_as_percent": -0.7}}}, "DD-RSH-CAM": {"method": {"name": "DD-RSH-CAM supercell at one k-point, with the atoms relaxed from where r²SCAN left them after a search in PBEsol, and corrected for its size, with r²SCAN's changes of energy in a larger supercell of 168 atoms", "program": "Our DFT code, after the semilocal runs in VASP 6.6.1, with our own scripts for the search, the relaxations and the size correction", "known_error": "As it's run here, against 42 measured levels of 3d metals on a site (19 in Si or Ge), this method was 0.23 eV off on average, or 19% of the gap (89% at worst), where guessing mid-gap is 24% off. Any that it didn't find in the gap (7) count as at its edge. That missed our pass mark, since it often mistook the change from one guest to another. It gave no value for 3 more. As it's run here, 27 levels of 3d metals were 0.44 eV from measured ones on average, or 51% of their mean depth. We count that as a miss. Any that it didn't find in the gap (7) count as at its edge. It gave no value for 3 more, which may be the harder ones. The tests of the method as it's run here weren't blind: the calculation, and our rules for which values count, were refined after results on those cases had been seen, though nothing was fitted to them."}, "values": {"host_band_gap_eV": 5.64, "stable_charges": [2, 1, 0, -1, -2, -3], "transition_levels": [{"charges": "+2/+1", "above_valence_band_eV": 1.38, "below_conduction_band_eV": 4.26}, {"charges": "+1/0", "above_valence_band_eV": 1.71, "below_conduction_band_eV": 3.94}, {"charges": "0/-1", "above_valence_band_eV": 2.08, "below_conduction_band_eV": 3.56}, {"charges": "-1/-2", "above_valence_band_eV": 2.1, "below_conduction_band_eV": 3.54}, {"charges": "-2/-3", "above_valence_band_eV": 3.37, "below_conduction_band_eV": 2.27}], "capture_of_a_carrier": {"charge_before": -3, "captures": "hole", "zero_phonon_line_eV": 3.37, "relaxation_energy_eV": 1.44, "mean_phonon_energy_meV": 79, "huang_rhys_factor": 18.2, "classical_barrier_to_nonradiative_capture_eV": 0.65, "emission_peak_if_radiative_eV": 1.93, "emission_width_at_300_K_eV": 0.83}}, "second_code": {"method": "For a random sample, VASP repeated this study in DD-RSH-CAM with its own PAW files, from the same structures of r²SCAN's, which it relaxed. It shares the host's gap, the step from the supercell's k-point to the valence-band top, the permittivity and r²SCAN's changes in a larger supercell. It tried only the spins that r²SCAN had, and made no search for a lower state.", "levels_above_valence_band": {"(+2/+1)": {"dft_eV": 1.38, "VASP_eV": 1.4, "difference_as_percent_of_the_gap": 0.3}, "(+1/0)": {"dft_eV": 1.71, "VASP_eV": 1.67, "difference_as_percent_of_the_gap": -0.7}, "(−2/−3)": {"dft_eV": 3.37, "VASP_eV": 3.2, "difference_as_percent_of_the_gap": -3.0}}, "differences": "The charges that come out stable in the supercell, before any doubt of them, are +2, +1, 0, −1, −2, −3 in our DFT code, but +2, +1, 0, −2, −3 in VASP. At a charge of +2 the state has opposed moments in our DFT code, but 2 unpaired electrons in VASP. At a charge of +1 the state has 1 unpaired electron in our DFT code, but 3 unpaired electrons in VASP."}}}, "formation_energy_from_the_elements_in_mid_gap": {"about": "The guest comes from its element at 0 K, and any atom that it replaces returns to its own, so no compound limits their chemical potentials. The Fermi level is in the middle of HSE06's gap, and each method has its own lowest charge there. The elements have r²SCAN's structures and magnetic orders in each method, but for weak moments and moves worth under 0.05 eV, and any change that r²SCAN found in a larger supercell is added in each. Unless it's noted otherwise, the r²SCAN and rev-vdW-DF2 values are VASP's, shifted by our DFT code's difference from it on single points in r²SCAN. The HSE06 value comes from the same code and supercells as its levels, with no dispersion forces. The rev-vdW-DF2 value comes from single points in VASP on r²SCAN's structures and spins, at each charge within 0.5 eV of the lowest in r²SCAN. HSE06's and rev-vdW-DF2's formation energies haven't been checked against measurements. HSE06's value rests on elemental Mn and Ta, and a hybrid is poorly suited to a magnetic metal.", "r²SCAN": {"program": "VASP, shifted towards our DFT code", "charge": -1, "energy_eV": 5.26}, "HSE06": {"program": "our DFT code", "charge": -1, "energy_eV": 5.62, "by_charge_with_fermi_level_at_valence_band_top_eV": {"+2": 5.45, "+1": 5.97, "0": 6.82, "−1": 8.0, "−2": 10.37, "−3": 13.55}}, "rev-vdW-DF2": {"program": "VASP, shifted towards our DFT code", "charge": -1, "energy_eV": 5.19}, "agreement": {"on_the_sign": "they agree", "spread_eV": 0.43, "spread_as_percent_of_the_mean_size": 8}}, "explaining_quantities": {"about": "These are for the first supercell, and the charges that came out stable, except those whose energy is only an estimate. Each functional relaxes from the last one's structure, and stops once it's predicted to gain under 8 meV more (16 in r²SCAN, after its first step), so distances may be a few hundredths of an Å off its own minimum, or still the last one's. One k-point can split bonds that should be equal, by as much as 6% for a soft centre in a narrow gap, and so a splitting of that size doesn't show a real distortion. A guest's move off its site may be false too. Orbitals are Kohn–Sham ones at the supercell's one k-point, which misses the band edges, and count from that functional's own valence-band top with no correction for the cell's charge, so they aren't transition levels. The nearest atoms needn't all be bonded.", "host_band_edges_on_r²SCAN's_structure_with_the_mean_potentials_aligned": {"r²SCAN": {"valence_band_top_eV": 0.0, "conduction_band_bottom_eV": 3.63}, "HSE06": {"valence_band_top_eV": -0.72, "conduction_band_bottom_eV": 4.02}}, "host_static_permittivity_in_r²SCAN_principal_values": [20.1, 29.1, 47.3], "r²SCAN": {"moments_and_shares": "within VASP's atomic spheres", "nearest_atoms_of_the_replaced_atom_Å": {"O": [1.84, 1.91, 1.99, 1.99, 2.13, 2.16]}, "by_charge": {"+2": {"is_settled": false, "nearest_atoms_Å": {"O": [1.65, 1.72, 1.79, 1.98, 2.0, 2.11]}, "guest_off_its_site_Å": 0.27, "largest_move_of_a_host_atom_Å": 0.27, "the_cell's_moment_μB": 2, "moment_on_the_guest_μB": 1.65, "highest_filled_orbital": {"eV": -0.09, "percent_on_the_guest": 1}, "lowest_empty_orbital": {"eV": 0.24, "percent_on_the_guest": 36}}, "+1": {"nearest_atoms_Å": {"O": [1.75, 1.8, 1.97, 1.99, 2.09]}, "guest_off_its_site_Å": 0.22, "largest_move_of_a_host_atom_Å": 0.19, "the_cell's_moment_μB": 3, "moment_on_the_guest_μB": 2.51, "highest_filled_orbital": {"eV": -0.07, "percent_on_the_guest": 18}, "lowest_empty_orbital": {"eV": 0.74, "percent_on_the_guest": 2}}, "0": {"nearest_atoms_Å": {"O": [1.76, 1.84, 1.85, 1.99, 2.0, 2.02]}, "guest_off_its_site_Å": 0.16, "largest_move_of_a_host_atom_Å": 0.2, "the_cell's_moment_μB": 2, "moment_on_the_guest_μB": 2.63, "highest_filled_orbital": {"eV": -0.03, "percent_on_the_guest": 10}, "lowest_empty_orbital": {"eV": 1.05, "percent_on_the_guest": 16}}, "-1": {"no_atom_moved_in_this_functional": true, "nearest_atoms_Å": {"O": [1.79, 1.86, 1.86, 1.97, 2.01, 2.04]}, "guest_off_its_site_Å": 0.15, "largest_move_of_a_host_atom_Å": 0.17, "the_cell's_moment_μB": 3, "moment_on_the_guest_μB": 2.72, "highest_filled_orbital": {"eV": 0.16, "percent_on_the_guest": 28}, "lowest_empty_orbital": {"eV": 2.53, "percent_on_the_guest": 57}}, "-2": {"nearest_atoms_Å": {"O": [1.97, 2.0, 2.01, 2.11, 2.12]}, "guest_off_its_site_Å": 0.1, "largest_move_of_a_host_atom_Å": 0.18, "the_cell's_moment_μB": 4, "moment_on_the_guest_μB": 3.63, "highest_filled_orbital": {"eV": 1.69, "percent_on_the_guest": 60}, "lowest_empty_orbital": {"eV": 2.66, "percent_on_the_guest": 62}}, "-3": {"nearest_atoms_Å": {"O": [1.99, 2.03, 2.05, 2.11, 2.22, 2.23]}, "guest_off_its_site_Å": 0.04, "largest_move_of_a_host_atom_Å": 0.17, "the_cell's_moment_μB": 5, "moment_on_the_guest_μB": 4.41, "highest_filled_orbital": {"eV": 2.47, "percent_on_the_guest": 69}, "lowest_empty_orbital": {"eV": 3.72, "percent_on_the_guest": 0}}}}, "HSE06": {"moments_and_shares": "Hirshfeld's and Voronoi's, in our DFT code", "nearest_atoms_of_the_replaced_atom_Å": {"O": [1.91, 1.98, 1.99, 2.12, 2.15]}, "by_charge": {"+2": {"nearest_atoms_Å": {"O": [1.84, 1.84, 1.91, 1.93, 2.0]}, "guest_off_its_site_Å": 0.21, "largest_move_of_a_host_atom_Å": 0.26, "the_cell's_moment_μB": 0, "moment_on_the_guest_μB": 2.73, "highest_filled_orbital": {"eV": -0.08, "percent_on_the_guest": 0}, "lowest_empty_orbital": {"eV": 2.05, "percent_on_the_guest": 1}}, "+1": {"nearest_atoms_Å": {"O": [1.84, 1.93, 1.95, 2.09]}, "guest_off_its_site_Å": 0.26, "largest_move_of_a_host_atom_Å": 0.17, "the_cell's_moment_μB": 1, "moment_on_the_guest_μB": 2.71, "highest_filled_orbital": {"eV": -0.11, "percent_on_the_guest": 0}, "lowest_empty_orbital": {"eV": 2.19, "percent_on_the_guest": 3}}, "0": {"nearest_atoms_Å": {"O": [1.84, 1.85, 1.94, 1.96, 2.01]}, "guest_off_its_site_Å": 0.2, "largest_move_of_a_host_atom_Å": 0.18, "the_cell's_moment_μB": 2, "moment_on_the_guest_μB": 2.77, "highest_filled_orbital": {"eV": -0.08, "percent_on_the_guest": 1}, "lowest_empty_orbital": {"eV": 2.67, "percent_on_the_guest": 5}}, "-1": {"nearest_atoms_Å": {"O": [1.86, 1.86, 1.97, 2.01, 2.04]}, "guest_off_its_site_Å": 0.14, "largest_move_of_a_host_atom_Å": 0.16, "the_cell's_moment_μB": 3, "moment_on_the_guest_μB": 2.77, "highest_filled_orbital": {"eV": -0.03, "percent_on_the_guest": 0}, "lowest_empty_orbital": {"eV": 3.57, "percent_on_the_guest": 51}}, "-2": {"nearest_atoms_Å": {"O": [1.98, 2.01, 2.01, 2.13, 2.13]}, "guest_off_its_site_Å": 0.1, "largest_move_of_a_host_atom_Å": 0.19, "the_cell's_moment_μB": 4, "moment_on_the_guest_μB": 3.64, "highest_filled_orbital": {"eV": 1.03, "percent_on_the_guest": 43}, "lowest_empty_orbital": {"eV": 4.08, "percent_on_the_guest": 56}}, "-3": {"nearest_atoms_Å": {"O": [2.01, 2.05, 2.08, 2.15, 2.24, 2.28]}, "guest_off_its_site_Å": 0.05, "largest_move_of_a_host_atom_Å": 0.2, "the_cell's_moment_μB": 5, "moment_on_the_guest_μB": 4.51, "highest_filled_orbital": {"eV": 1.94, "percent_on_the_guest": 61}, "lowest_empty_orbital": {"eV": 4.87, "percent_on_the_guest": 0}}}}, "DD-RSH-CAM": {"moments_and_shares": "Hirshfeld's and Voronoi's, in our DFT code", "nearest_atoms_of_the_replaced_atom_Å": {"O": [1.9, 1.98, 1.99, 2.12, 2.14]}, "by_charge": {"+2": {"nearest_atoms_Å": {"O": [1.84, 1.85, 1.9, 1.92, 2.01]}, "guest_off_its_site_Å": 0.23, "largest_move_of_a_host_atom_Å": 0.27, "the_cell's_moment_μB": 0, "moment_on_the_guest_μB": 3.02, "highest_filled_orbital": {"eV": -0.08, "percent_on_the_guest": 0}, "lowest_empty_orbital": {"eV": 3.73, "percent_on_the_guest": 2}}, "+1": {"nearest_atoms_Å": {"O": [1.84, 1.85, 1.9, 1.94, 2.09]}, "guest_off_its_site_Å": 0.29, "largest_move_of_a_host_atom_Å": 0.16, "the_cell's_moment_μB": 1, "moment_on_the_guest_μB": 2.98, "highest_filled_orbital": {"eV": -0.12, "percent_on_the_guest": 0}, "lowest_empty_orbital": {"eV": 3.83, "percent_on_the_guest": 2}}, "0": {"nearest_atoms_Å": {"O": [1.84, 1.86, 1.86, 1.91, 1.95, 2.01]}, "guest_off_its_site_Å": 0.22, "largest_move_of_a_host_atom_Å": 0.17, "the_cell's_moment_μB": 2, "moment_on_the_guest_μB": 3.03, "highest_filled_orbital": {"eV": -0.09, "percent_on_the_guest": 0}, "lowest_empty_orbital": {"eV": 4.34, "percent_on_the_guest": 47}}, "-1": {"nearest_atoms_Å": {"O": [1.79, 1.85, 1.87, 1.96, 2.02, 2.02]}, "guest_off_its_site_Å": 0.16, "largest_move_of_a_host_atom_Å": 0.17, "the_cell's_moment_μB": 3, "moment_on_the_guest_μB": 3.0, "highest_filled_orbital": {"eV": -0.03, "percent_on_the_guest": 0}, "lowest_empty_orbital": {"eV": 4.38, "percent_on_the_guest": 50}}, "-2": {"nearest_atoms_Å": {"O": [2.0, 2.0, 2.01, 2.14, 2.14]}, "guest_off_its_site_Å": 0.1, "largest_move_of_a_host_atom_Å": 0.19, "the_cell's_moment_μB": 4, "moment_on_the_guest_μB": 3.74, "highest_filled_orbital": {"eV": 0.18, "percent_on_the_guest": 20}, "lowest_empty_orbital": {"eV": 5.24, "percent_on_the_guest": 53}}, "-3": {"nearest_atoms_Å": {"O": [2.02, 2.06, 2.09, 2.16, 2.24, 2.3]}, "guest_off_its_site_Å": 0.06, "largest_move_of_a_host_atom_Å": 0.21, "the_cell's_moment_μB": 5, "moment_on_the_guest_μB": 4.6, "highest_filled_orbital": {"eV": 1.1, "percent_on_the_guest": 48}, "lowest_empty_orbital": {"eV": 5.77, "percent_on_the_guest": 0}}}}}, "structure": {"host": {"relaxed_in": "r²SCAN", "relaxed_by": "our DFT code", "cell": {"a": 12.823, "b": 4.867, "c": 5.535, "beta": 103.8}, "sites": [["Ta", "8f", 0.1403, 0.2463, 0.2657], ["O", "4e", 0, 0.1033, 0.25], ["O", "8f", 0.1103, 0.4453, 0.9752], ["O", "8f", 0.2049, 0.0705, 0.6276]], "starting_structure": "a calculated one from the Open Quantum Materials Database"}, "defect_in_r²SCAN": {"supercell_vectors_Å": [[6.411, -7.301, 0.028], [-7.755, -2.434, 5.341], [-5.068, -7.301, -5.397]], "the_16_nearest_atoms_from_the_guest_by_charge_Å": {"+2, not settled": [["O", 0.08, 0.69, -1.49], ["O", -0.64, 1.3, 0.93], ["O", -1.59, -0.8, -0.16], ["O", 1.8, 0.69, 0.42], ["O", 0.35, -1.01, 1.69], ["O", 0.99, -1.64, -0.88], ["Ta", 2.23, -0.18, 2.32], ["O", 1.0, 3.07, -0.91], ["O", -2.8, 1.27, -1.48], ["Ta", -3.43, -0.21, -0.35], ["Ta", -0.6, 2.31, 2.6], ["O", 2.9, -1.68, 1.25], ["O", 1.2, 1.39, 3.1], ["O", 2.46, 1.35, -2.26], ["Ta", -0.63, -2.58, 2.47], ["Ta", 2.88, 2.22, -0.32]], "+1": [["O", 0.04, 0.74, -1.58], ["O", -0.68, 1.38, 0.92], ["O", -1.65, -0.75, -0.2], ["O", 1.78, 0.75, 0.41], ["O", 0.32, -0.95, 1.72], ["O", 1.0, -1.6, -0.9], ["Ta", 2.18, -0.1, 2.33], ["Ta", -3.45, -0.15, -0.35], ["O", 1.01, 3.19, -0.91], ["O", -2.86, 1.36, -1.48], ["Ta", -0.66, 2.34, 2.52], ["O", 2.87, -1.6, 1.23], ["O", 2.42, 1.4, -2.25], ["Ta", -0.67, -2.51, 2.48], ["O", 1.17, 1.45, 3.09], ["Ta", 2.84, 2.29, -0.31]], "0": [["O", -0.01, 0.8, -1.57], ["O", -1.7, -0.68, -0.19], ["O", -0.7, 1.43, 0.95], ["O", 1.75, 0.83, 0.44], ["O", 0.28, -0.88, 1.78], ["O", 0.94, -1.56, -0.87], ["Ta", 2.12, -0.01, 2.38], ["O", 2.8, -1.51, 1.29], ["Ta", -3.49, -0.08, -0.31], ["O", 0.92, 3.28, -0.87], ["Ta", -0.71, 2.4, 2.52], ["O", -2.92, 1.45, -1.43], ["O", 2.36, 1.49, -2.21], ["Ta", -0.73, -2.42, 2.53], ["O", -1.2, -1.71, -2.93], ["O", -0.74, -3.43, 0.99]], "-1": [["O", -0.06, 0.87, -1.56], ["O", -0.71, 1.4, 1.0], ["O", -1.72, -0.69, -0.17], ["O", 1.74, 0.81, 0.47], ["O", 0.93, -1.57, -0.83], ["O", 0.26, -0.9, 1.82], ["Ta", 2.08, -0.03, 2.42], ["O", 2.78, -1.53, 1.33], ["O", 0.93, 3.27, -0.81], ["Ta", -3.5, -0.11, -0.28], ["Ta", -0.77, 2.37, 2.55], ["O", -2.97, 1.44, -1.39], ["Ta", 0.55, 2.3, -2.69], ["O", -1.22, -1.75, -2.89], ["O", 2.45, 1.51, -2.18], ["Ta", -0.74, -2.44, 2.57]], "-2": [["O", -0.04, 0.9, -1.59], ["O", -1.82, -0.75, -0.17], ["O", -0.74, 1.56, 1.01], ["O", 0.27, -0.84, 1.81], ["O", 1.84, 0.89, 0.52], ["O", 1.03, -1.63, -0.87], ["Ta", 2.11, 0.03, 2.4], ["O", 2.8, -1.49, 1.33], ["Ta", -3.49, -0.08, -0.27], ["O", -1.17, -1.71, -2.88], ["O", 0.97, 3.31, -0.81], ["Ta", 0.57, 2.32, -2.65], ["O", -2.94, 1.47, -1.39], ["Ta", -0.71, -2.39, 2.57], ["Ta", -0.75, 2.45, 2.56], ["O", -0.74, -3.41, 1.05]], "-3": [["O", -0.04, 0.94, -1.75], ["O", -1.86, -0.8, -0.11], ["O", -0.71, 1.6, 1.06], ["O", 1.09, -1.61, -0.84], ["O", 0.35, -0.85, 2.02], ["O", 1.93, 0.95, 0.61], ["Ta", 2.14, 0.06, 2.46], ["Ta", -3.46, -0.03, -0.23], ["O", -1.12, -1.67, -2.83], ["O", 2.85, -1.45, 1.38], ["O", -2.88, 1.52, -1.34], ["O", 1.01, 3.34, -0.77], ["O", -0.68, -3.34, 1.08], ["Ta", 0.59, 2.36, -2.64], ["Ta", -0.66, -2.36, 2.64], ["Ta", 0.65, -2.36, -2.64]]}}}, "notes": {"on all the methods": ["Charges from +2 to −4 were calculated, in a supercell of 70 atoms whose images lie 9.7 Å apart. There, at one mean-value k-point, away from Γ, VASP relaxed 111 defect structures with PBEsol, and then, with r²SCAN, the best at each charge that the defect held. A relaxation stops, often at its first step in the second functional, once it is predicted to gain under 4 meV more in the first or 8 meV in the second (16 after its first step), and that gain is counted. One that runs out of steps may have up to 50 meV left. The size correction (after Kumagai and Oba) uses a static permittivity of 20 to 47 by axis. Of the structures in PBEsol, 24 began from random distortions, at charges of +2, +1, 0, −1, −2 and −3. Where PBEsol left other forms near the best there, the lowest few were relaxed in r²SCAN too. Next, two in PBEsol began from the best structure of a nearby charge. Last, at +1, 16 in PBEsol began with two of the host's O atoms joined. That stage found no clearly lower state that is counted. Afterwards the best structure was relaxed again in r²SCAN with another net moment: 2 μB at +2. Such starting structures were picked by the spins that a hybrid or a second code had found in a first pass, by close d orbitals, or by the next charge's new spin. That gave a lower state, in the first supercell by 0.05 eV at +2 (from 0 to 2 μB).", "Only the nearest neighbours are listed, so longer bonds may be left out.", "Every value leaves out spin–orbit coupling, which in r²SCAN narrows the host's gap by 0.03 eV (1%).", "The host was relaxed with its symmetry kept. On a coarser k-mesh that both codes took, VASP's gap with the supercell's PAW files differs from our DFT code's in HSE06 by −0.093 eV (−2.0%), and in DD-RSH-CAM by −0.162 eV (−2.9%). The conduction-band bottom is set by our DFT code's gap, so depths below it from VASP's cells would change by as much against VASP's own.", "DD-RSH-CAM's share of exact exchange comes from the electronic permittivity in r²SCAN, and wasn't made self-consistent. Fitted to the screening in the random-phase approximation on r²SCAN's bands, its inverse range is 1.43 Å⁻¹.", "The search can still miss a lower structure. In 91 settled defects of a random sample, twelve further random starting structures at each charge that they held lowered the least energy at some Fermi level by over 0.1 eV in 11, in r²SCAN's first supercell. The median of those falls was 0.4 eV (17% of the gap), and the largest 1.9 eV. Counting unstable charges too, 27 of 424 states fell by over 0.1 eV. This record's values include no such further random structures.", "To scale any error here, 0.1 eV is 2.1% of this crystal's gap in HSE06. The tests and other runs of ours that the methods' notes cite mostly used earlier builds of the programs."], "on r²SCAN": ["Aligned by the mean electrostatic potential, HSE06's valence-band top lies 0.72 eV below r²SCAN's, and its conduction-band bottom 0.39 eV above r²SCAN's, whose gap is 3.63 eV with the supercell's settings. Unless it is said below, a deep level stays put while those edges move, so its depth changes by that edge's shift.", "With r²SCAN, VASP also relaxed the states that are stable or nearly so in a larger supercell, of 168 atoms whose images lie 12.8 Å apart, and corrected them likewise. That changed their energies by +0.06 eV at +2, +0.02 eV at +1, +0.01 eV at 0, +0.03 eV at −1, +0.12 eV at −2 and +0.22 eV at −3. The results include those changes, while the structures and the relaxation that follows a capture are the first cell's. Any other charge takes the change of the nearest one that was repeated. Counting from the valence-band top, the first cell alone gave (+2/+1) at 0.67 eV; (+1/0) at 0.83 eV; (0/−1) at 1.20 eV; (−1/−2) at 2.80 eV; (−2/−3) at 3.32 eV.", "At a charge of +2, with two unpaired electrons and 69% of the atoms' spin on one Mn and one O, it has 6 O at 1.65 to 2.11 Å, where Ta had 6 O at 1.84 to 2.15 Å, and lies 0.3 Å off the site. At a charge of +1, with three unpaired electrons and 60% of the atoms' spin on one Mn, it has 6 O at 1.75 to 2.09 Å, where Ta had 6 O at 1.84 to 2.15 Å. At a charge of 0, with two unpaired electrons and 76% of the atoms' spin on one Mn, it has 6 O at 1.76 to 2.02 Å, where Ta had 6 O at 1.84 to 2.15 Å. At a charge of −1, with three unpaired electrons and 93% of the atoms' spin on one Mn, it has 6 O at 1.79 to 2.04 Å, where Ta had 6 O at 1.84 to 2.15 Å.", "At a charge of −2 the defect can capture a hole from the valence-band top, which frees 2.89 eV. The atoms then move, by 1.9 amu^½ Å in mass-weighted distance, and give 0.94 eV to phonons, so the emission peaks at 1.95 eV. Of that relaxation, 0.25 eV is the correction for the cell's size, mostly for the ions' polarisation beyond it. The motion and its forces are only those within the cell. By the forces that set off that motion, the phonons' mean energy is 82 meV, and so the Huang–Rhys factor is 11. That makes the band 0.66 eV wide at half its height in the cold, and 0.68 eV at 300 K. The two states' parabolas cross 1.0 eV up, which is the classical barrier to capture without light. Any error in HSE06's gap passes into these energies. Stiff modes rule the phonons' mean energy, so the Huang–Rhys factor is a lower bound. This isn't the light of a transition within Mn's own d or f shells, which wasn't calculated. The hole is taken from its band's edge, though by this method it first traps itself in this crystal, by 0.50 eV, which would lower the zero-phonon line by as much. In our tests of an earlier version of this method in GaN, emission peaks were 0.15 to 0.9 eV too low, or 4 to 26% of its gap.", "Where Mn has a partly filled d or f shell, its levels are less sure, since r²SCAN misplaces such a shell. The spin isn't settled, since in the first supercell, with no unpaired electrons the charge of +2 lies only about 0.05 eV higher than with two.", "No formation energy is given at a charge of −4, where the spin that lay lowest in PBEsol had some of its charge in a band, so that the one that was kept may be an excited state.", "O₂ is taken as no richer than at 1000 K and 1 bar, and all else is at 0 K. With the Fermi level less than 1.51 eV below the conduction-band bottom its energy is below zero, so it would form until it had pushed the Fermi level back.", "The level (+2/+1) lies inside r²SCAN's own valence band, and would leave the gap if it moved with that edge to HSE06's. By this method, the last hole at a charge of +2 is bound hardly more deeply, if at all, than one that traps itself in the perfect crystal, which gains 0.50 eV with its self-interaction avoided. So it may belong or pass to the host, and that charge may not be stable. The charge +1 is stable by only 0.10 eV, which is within this method's error, so it may not be stable at all. Its structure at a charge of −3 isn't described here, and may differ by bonds that are broken or made. In such a compound of Ta, HSE06's gap may be too wide as well as too narrow, and the levels' depths err with it. The edges' error also passes into the formation energies of charged states, and of those with a shallow or localised carrier.", "The chemical potentials rest on energies at 0 K in r²SCAN, by our DFT code, of the elements, the host and any competing phases, each relaxed within its symmetry and searched for lower magnetic states in small cells. Those phases were picked from lists of known and predicted crystals by earlier calculations and learned potentials' estimates, so one may have been missed. Unmeasured cells that seem to be only the host with a little of the guest weren't counted."], "on HSE06": ["Our DFT code then relaxed the perfect cell and eleven of the defect's structures in HSE06, on the same lattice. The perfect cell's atoms moved by up to 0.04 Å, which gained 0.10 eV, and the defect's structures were given the same moves beforehand. The valence-band top and the gap of 4.75 eV are HSE06's by our DFT code for the crystal's own cell, whose atoms were relaxed likewise, but on a k-mesh and with its symmetry kept. That widened the gap by 0.01 eV.", "At each structure's end our DFT code searched for a lower electronic state, with the net spin free. The atoms were held in that search, so it can miss a state that is lower only once they have moved. At a charge of +2 the state that counts is that search's, with opposed moments and no net spin, and lies 0.07 eV below the state with two unpaired electrons from which the search began, which is part of its gain on relaxing. At a charge of +1 the state that counts is that search's, with one unpaired electron, and lies 0.05 eV below the state with three unpaired electrons from which the search began, which is part of its gain on relaxing. At a charge of −4 it found a state 1.61 eV lower, with a net moment of 4.0 μB, which isn't counted, since a carrier is in a band or a wide orbital there, which gains too much by exchange with itself in so small a cell.", "With r²SCAN, VASP also relaxed the states that are stable or nearly so in a larger supercell, of 168 atoms whose images lie 12.8 Å apart, and corrected them likewise. That changed their energies by +0.06 eV at +2, +0.02 eV at +1, +0.01 eV at 0, +0.03 eV at −1, +0.12 eV at −2 and +0.22 eV at −3. HSE06 wasn't run in that cell, and its energies at those charges are given the same changes. Any other charge takes the change of the nearest one that was repeated.", "As the Fermi level rises through the gap, the defect's charge goes from +2 to +1, then 0, then −1, then −2, then −3. (+2/+1) lies 0.52 eV above the valence-band top and 4.23 eV below the conduction-band bottom. (+1/0) lies 0.85 eV above the valence-band top and 3.90 eV below the conduction-band bottom. (0/−1) lies 1.18 eV above the valence-band top and 3.57 eV below the conduction-band bottom. (−1/−2) lies 2.38 eV above the valence-band top and 2.37 eV below the conduction-band bottom. (−2/−3) lies 3.18 eV above the valence-band top and 1.57 eV below the conduction-band bottom.", "Counting from the valence-band top, the study from r²SCAN's energies, in HSE06's gap of 4.74 eV on r²SCAN's structure, has (+2/+1) at 0.63 eV; (+1/0) at 0.82 eV; (0/−1) at 1.22 eV; (−1/−2) at 2.89 eV; (−2/−3) at 3.42 eV.", "The defect's own relaxation in HSE06 gained 0.81 eV at +2, 0.16 eV at +1, 0.07 eV at 0, 0.01 eV at −1, 0.02 eV at −2, 0.07 eV at −3 and 0.25 eV at −4.", "At a charge of −2 the defect can capture a hole from the valence-band top, which frees 2.38 eV. The atoms then move, by 2.0 amu^½ Å in mass-weighted distance, and give 1.10 eV to phonons, so the emission peaks at 1.27 eV. Of that relaxation, 0.29 eV is the correction for the cell's size, mostly for the ions' polarisation beyond it. The motion and its forces are only those within the cell. By the forces that set off that motion, the phonons' mean energy is 82 meV, and so the Huang–Rhys factor is 13. That makes the band 0.71 eV wide at half its height in the cold, and 0.74 eV at 300 K. The two states' parabolas cross 0.37 eV up, which is the classical barrier to capture without light. Any error in HSE06's gap passes into these energies. Stiff modes rule the phonons' mean energy, so the Huang–Rhys factor is a lower bound. This isn't the light of a transition within Mn's own d or f shells, which wasn't calculated. This hybrid's light, as it's calculated here, wasn't checked against measurement.", "Where Mn has a partly filled d or f shell, its levels are less sure, since its starting structures and spins come from semilocal functionals, and a hybrid too can misplace such a shell.", "In the study in r²SCAN, the last hole at a charge of +2 is bound hardly more deeply, if at all, than one that traps itself in the perfect crystal, which gains 0.50 eV with its self-interaction avoided. So it may belong or pass to the host, and that charge may not be stable. In such a compound of Ta, HSE06's gap may be too wide as well as too narrow, and the levels' depths err with it.", "The search can miss holes that are trapped on separate anions, and the hybrid was given a further start for them only where its notes say so, on one choice of atoms. So a state with several holes may lie lower than any here, by some tenths of an eV or more, which would move or add levels on the valence band's side."], "on DD-RSH-CAM": ["Our DFT code then relaxed the perfect cell and eleven of the defect's structures in DD-RSH-CAM, on the same lattice. The perfect cell's atoms moved by up to 0.07 Å, which gained 0.39 eV, and the defect's structures were given the same moves beforehand. The valence-band top and the gap of 5.64 eV are DD-RSH-CAM's by our DFT code for the crystal's own cell, whose atoms were relaxed likewise, but on a k-mesh and with its symmetry kept. That widened the gap by 0.02 eV. DD-RSH-CAM's share of exact exchange falls from 100% at short range to 19% at long range, which is the inverse of the crystal's electronic permittivity, and is half way between at 0.3 Å. Where a band edge is made of d levels whose shell isn't full, DD-RSH-CAM's gap can be far too wide: by 1 to 3 eV in the monoxides from MnO to NiO (Liu et al., 2020, J. Phys.: Condens. Matter 32, 015502). In our tests it is 0.7 eV too wide in TiO₂, whose shell is empty, and in LiCoO₂, whose cobalt has no moment, it is 6.5 eV where HSE06 gives 4.2.", "At each structure's end our DFT code searched for a lower electronic state, with the net spin free. The atoms were held in that search, so it can miss a state that is lower only once they have moved. At a charge of +2 the state that counts is that search's, with opposed moments and no net spin, and lies 0.07 eV below the state with two unpaired electrons from which the search began, which is part of its gain on relaxing. At a charge of +1 the state that counts is that search's, with one unpaired electron, and lies 0.05 eV below the state with three unpaired electrons from which the search began, which is part of its gain on relaxing. At a charge of −4 it found a state 3.69 eV lower, with a net moment of 4.0 μB, which isn't counted, since a carrier is in a band or a wide orbital there, which gains too much by exchange with itself in so small a cell.", "With r²SCAN, VASP also relaxed the states that are stable or nearly so in a larger supercell, of 168 atoms whose images lie 12.8 Å apart, and corrected them likewise. That changed their energies by +0.06 eV at +2, +0.02 eV at +1, +0.01 eV at 0, +0.03 eV at −1, +0.12 eV at −2 and +0.22 eV at −3. DD-RSH-CAM wasn't run in that cell, and its energies at those charges are given the same changes. Any other charge takes the change of the nearest one that was repeated.", "As the Fermi level rises through the gap, the defect's charge goes from +2 to +1, then 0, then −1, then −2, then −3. (+2/+1) lies 1.38 eV above the valence-band top and 4.26 eV below the conduction-band bottom. (+1/0) lies 1.71 eV above the valence-band top and 3.94 eV below the conduction-band bottom. (0/−1) lies 2.08 eV above the valence-band top and 3.56 eV below the conduction-band bottom. (−1/−2) lies 2.10 eV above the valence-band top and 3.54 eV below the conduction-band bottom. (−2/−3) lies 3.37 eV above the valence-band top and 2.27 eV below the conduction-band bottom.", "Counting from the valence-band top, the study from r²SCAN's energies, in HSE06's gap of 4.7 eV, has (+2/+1) at 0.63 eV; (+1/0) at 0.82 eV; (0/−1) at 1.22 eV; (−1/−2) at 2.89 eV; (−2/−3) at 3.42 eV. That puts (+2/+1) 4.11 eV, (+1/0) 3.92 eV, (0/−1) 3.52 eV, (−1/−2) 1.85 eV and (−2/−3) 1.32 eV below HSE06's conduction-band bottom.", "The defect's own relaxation in DD-RSH-CAM gained 1.44 eV at +2, 0.30 eV at +1, 0.17 eV at 0, 0.04 eV at −1, 0.05 eV at −2, 0.15 eV at −3 and 0.44 eV at −4.", "At a charge of −3 the defect can capture a hole from the valence-band top, which frees 3.37 eV. The atoms then move, by 2.4 amu^½ Å in mass-weighted distance, and give 1.44 eV to phonons, so the emission peaks at 1.93 eV. Of that relaxation, 0.30 eV is the correction for the cell's size, mostly for the ions' polarisation beyond it. The motion and its forces are only those within the cell. By the forces that set off that motion, the phonons' mean energy is 79 meV, and so the Huang–Rhys factor is 18. That makes the band 0.79 eV wide at half its height in the cold, and 0.83 eV at 300 K. The two states' parabolas cross 0.65 eV up, which is the classical barrier to capture without light. Any error in DD-RSH-CAM's gap passes into these energies. Stiff modes rule the phonons' mean energy, so the Huang–Rhys factor is a lower bound. This isn't the light of a transition within Mn's own d or f shells, which wasn't calculated. This hybrid's light, as it's calculated here, wasn't checked against measurement.", "Where Mn has a partly filled d or f shell, its levels are less sure, since its starting structures and spins come from semilocal functionals, and a hybrid too can misplace such a shell.", "These further numbers aren't settled. Another state at a charge of −4 isn't counted, since some of the charge is in a band. If it is counted, then by DD-RSH-CAM's own states, at +2, +1, 0, −1, −2, −3 and −4, (−3/−4) lies 0.21 eV below the conduction-band bottom. The energy of so spread an electron depends on the cell. At its one k-point, the perfect crystal's lowest empty level lies 0.14 eV above the conduction-band bottom, and the electron gains up to 0.37 eV by exchange with itself.", "The charge −1 is stable by only 0.01 eV, which is within this method's error, so it may not be stable at all. In the study in r²SCAN, the last hole at a charge of +2 is bound hardly more deeply, if at all, than one that traps itself in the perfect crystal, which gains 0.50 eV with its self-interaction avoided. So it may belong or pass to the host, and that charge may not be stable.", "The search can miss holes that are trapped on separate anions, and the hybrid was given a further start for them only where its notes say so, on one choice of atoms. So a state with several holes may lie lower than any here, by some tenths of an eV or more, which would move or add levels on the valence band's side."]}, "run_times": ["HSE06 single point, with a search for lower states, in our DFT code, 2 runs (70 atoms): 525 to 562 s each on 8 vCPUs (AMD EPYC).", "HSE06 relaxation, with a search for lower states, in our DFT code, 12 runs (70 atoms): 305 to 7,006 s each on 8 vCPUs (AMD EPYC, Intel Xeon).", "HSE06 band edges of the host in our DFT code (14 atoms): 24 s on 16 vCPUs (AMD EPYC).", "HSE06 relaxation of the host's own cell in our DFT code (14 atoms): 191 s on 8 vCPUs (Intel Xeon).", "HSE06 band edges of the host in our DFT code (14 atoms): 157 s on 8 vCPUs (Intel Xeon).", "DD-RSH-CAM single point, with a search for lower states, in our DFT code, 2 runs (70 atoms): 770 to 5,723 s each on 8 vCPUs (AMD EPYC, Intel Xeon).", "DD-RSH-CAM relaxation, with a search for lower states, in our DFT code, 12 runs (70 atoms): 640 to 13,295 s each on 8 vCPUs (AMD EPYC, Intel Xeon).", "DD-RSH-CAM band edges of the host in our DFT code (14 atoms): 86 s on 16 vCPUs (AMD EPYC).", "DD-RSH-CAM relaxation of the host's own cell in our DFT code (14 atoms): 487 s on 8 vCPUs (Intel Xeon).", "DD-RSH-CAM band edges of the host in our DFT code (14 atoms): 159 s on 8 vCPUs (AMD EPYC).", "HSE06 single point of a reference in our DFT code, 2 runs (1 to 29 atoms): 27 to 1,838 s each on 8 vCPUs (AMD EPYC).", "r²SCAN single point, with a search for lower states, in our DFT code, 7 runs (70 atoms): 101 to 580 s each on 8 vCPUs (AMD EPYC, Intel Xeon).", "r²SCAN single point of a reference in our DFT code, 2 runs (1 to 29 atoms): 4 to 104 s each on 8 vCPUs (AMD EPYC)."]}